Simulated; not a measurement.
{"formula": "ScMn11B", "space_group": "P1", "property": "plasma frequency and Fermi velocity", "method": {"name": "r²SCAN", "program": "The DFT code and BoltzTraP2 26.3.1", "known_error": "In our tests on 28 metals, its plasma frequencies missed the measured ones by 13% in the median and were mostly too high, most of all in the magnets Fe and FeSn, at 1.7 and 2.6 times the measured."}, "notes": ["BoltzTraP2 interpolated the bands from 884 irreducible k-points. The sums over the Fermi surface are at 300 K, without spin–orbit coupling. The plasma frequency is Drude's, unscreened. All electrons are taken to have one mean free path λ, which isn't calculated. Correlations that make electrons heavier are left out.", "These are the figures of the magnetic order that is given, and can change much with that order.", "The remaining notes are on the crystal's structure and ground state.", "A non-collinear magnetic order, of which none was calculated, may be lower.", "r²SCAN can give a metal moments that are too large, or that the real one lacks, and can choose the wrong order.", "r²SCAN's large moments on Mn made several metals' volumes over 5% too large in our tests."], "values": {"plasma_frequency_eV": 0.94, "rms_fermi_velocity_1e5_m_per_s": 0.92, "resistivity_times_mean_free_path_1e-16_ohm_m2": 55.3, "lowest_plasma_frequency_eV": 0.83, "highest_plasma_frequency_eV": 1.03, "resistivity_times_mean_free_path_along_best_axis_1e-16_ohm_m2": 47.3, "resistivity_times_mean_free_path_along_worst_axis_1e-16_ohm_m2": 68.2}, "structure": {"cell": {"a": 4.837, "b": 6.442, "c": 6.624, "alpha": 84.06, "beta": 68.61, "gamma": 71.34}, "sites": [["Sc", "1a", 0, 0, 0], ["Mn", "1a", 0.0017, 0.6556, 0.3664], ["Mn", "1a", 0.0097, 0.3741, 0.6641], ["Mn", "1a", 0.0096, 0.4982, 0.0267], ["Mn", "1a", 0.0144, 0, 0.5263], ["Mn", "1a", 0.3168, 0.2145, 0.2168], ["Mn", "1a", 0.3528, 0.6355, 0.6549], ["Mn", "1a", 0.4922, 0.0036, 0.5284], ["Mn", "1a", 0.499, 0.7731, 0.2168], ["Mn", "1a", 0.5341, 0.2373, 0.7948], ["Mn", "1a", 0.6618, 0.3463, 0.3603], ["Mn", "1a", 0.6946, 0.7756, 0.8073], ["B", "1a", 0.5259, 0.4832, 0.0249]], "relaxed_in": "r²SCAN", "starting_structure": "a calculated one from the Alexandria database"}, "ground_state": {"method": "r²SCAN", "program": "dft", "energy_above_hull_meV_per_atom": 128, "magnetic_order": "antiferromagnetic"}, "notes_on_the_results": {"notes": ["The plasma frequency is 1.03 eV at 22° from [1−11], 0.95 at 12° from [10−1] and 0.83 at 18° from [011], with a root mean square of 0.94. On their own k-mesh, these sums have 0.56 states per eV and atom at the Fermi level.", "The resistivity times λ is 47.3 × 10⁻¹⁶ Ω m² at 26° from [1−11], 54.1 at 16° from [10−1] and 68.2 at 12° from [011], with a harmonic mean of 55.3.", "The remaining notes are on the crystal's structure and ground state.", "The crystal's relaxation began in space group C2/m with 13 atoms in the primitive cell, and didn't keep that symmetry."]}, "run_times": {"this_property": ["r²SCAN single point with band energies, 11 runs (26 atoms, 280 k-points, spin-polarised): from 5.5 min to 10 min (both of those: bands at 160 k-points) on 16 vCPUs (Intel Xeon), summing to 83 min.", "BoltzTraP2, band interpolation and Boltzmann transport, 3 runs (26 atoms, 22 bands): from 4 s (109 irreducible k-points) to 15 s (884 irreducible k-points) on 4 vCPUs, summing to 23 s.", "Together these used 22 vCPU-hours."]}}